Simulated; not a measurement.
{"series": "recombinative desorption, as the crystal changes (reaction: Cl* + H* → HCl(g); face: (001)-2×1; cover of the other sites: H; site: the two atoms of one dimer)", "what_changes": "the crystal", "about": "These values are gathered from the members' own records, and the series may have further members that aren't given here. A pair of members is compared in the methods that have both. The methods disagree on it if two put it in opposite orders, each by more than any stated margin, and it's otherwise too close to tell if one is within that margin. Signs are counted likewise. A percentage is null where the mean size is within the margin. Agreement between methods doesn't show that they're right.", "quantities": [{"quantity": "the largest rise on the whole way from the reactants to the products, any desorption included, in eV", "methods_and_checks": [{"for": ["3C-SiC, at the two atoms of one dimer (Si–Cl and Si–H)", "Si₀.₅Ge₀.₅, at the two atoms of one dimer (Si–Cl and Si–H)"], "about": "Plane-wave PAW DFT on slabs in the DFT code, with no zero-point terms. A learned potential proposed the structures, r²SCAN+rVV10 converged them, and any other method is a single point on those. This sort of step missed our check against measurements. Against 6 measured barriers to the desorption of H₂ from Si, Ge and diamond, and of HCl and HBr from Ge, with zero-point terms added and the lowest of our mechanisms for each, r²SCAN+rVV10 was off by 0.33 eV on average (15% of their mean size), and too high in 4. On the same structures the error was 0.34 eV (15%) in HSE06-D3(BJ), 0.43 eV (19%) in rev-vdW-DF2, 0.49 eV (21%) in RPBE. Of 8 differences over 0.3 eV between those cases, r²SCAN+rVV10 had the right sign in 8, and was off by 0.63 eV (39%) on average. Most of the references rest on desorption peaks with an assumed prefactor, and are uncertain by about 15%. The largest misses, on diamond, are each for one mechanism. RPBE has no dispersion term, so can put a state that dispersion binds, as it does a large adsorbed molecule, far too high. The methods' agreement is therefore also counted without it."}, {"for": ["Ge, at the two atoms of one dimer (Ge–Cl and Ge–H)", "Si, at the two atoms of one dimer (Si–Cl and Si–H)", "Si₀.₂₅Ge₀.₇₅, at the two atoms of one dimer (Si–Cl and Si–H)", "Si₀.₇₅Ge₀.₂₅, at the two atoms of one dimer (Si–Cl and Si–H)", "diamond, at the two atoms of one dimer (C–Cl and C–H)"], "about": "Plane-wave PAW DFT on slabs in the DFT code, with no zero-point terms. A learned potential proposed the structures, r²SCAN+rVV10 converged them, and any other method is a single point on those. This sort of step missed our check against measurements. Against 6 measured barriers to the desorption of H₂ from Si, Ge and diamond, and of HCl and HBr from Ge, with zero-point terms added and the lowest of our mechanisms for each, r²SCAN+rVV10 was off by 0.33 eV on average (15% of their mean size), and too high in 4. On the same structures the error was 0.34 eV (15%) in HSE06-D3(BJ), 0.43 eV (19%) in rev-vdW-DF2, 0.49 eV (21%) in RPBE. Of 8 differences over 0.3 eV between those cases, r²SCAN+rVV10 had the right sign in 8, and was off by 0.63 eV (39%) on average. Most of the references rest on desorption peaks with an assumed prefactor, and are uncertain by about 15%. The largest misses, on diamond, are each for one mechanism. RPBE has no dispersion term, so can put a state that dispersion binds, as it does a large adsorbed molecule, far too high. The methods' agreement is therefore also counted without it. A value “on a cluster” is a hybrid's on the slab, corrected to the named method on a cluster that is cut from it, and so isn't independent of that hybrid's."}], "members": [{"member": "3C-SiC, at the two atoms of one dimer (Si–Cl and Si–H)", "note": "No saddle was found.", "r²SCAN+rVV10": 3.99, "HSE06-D3(BJ)": 4.1, "rev-vdW-DF2": 3.63, "RPBE": 3.16}, {"member": "Ge, at the two atoms of one dimer (Ge–Cl and Ge–H)", "note": "No saddle was found. Its own record lists a doubt.", "r²SCAN+rVV10": 2.12, "HSE06-D3(BJ)": 2.08, "rev-vdW-DF2": 1.72, "RPBE": 1.44, "ωB97M-V on a cluster": 2.16}, {"member": "Si, at the two atoms of one dimer (Si–Cl and Si–H)", "note": "No saddle was found.", "r²SCAN+rVV10": 3.07, "CCSD(T) on a cluster": 2.99, "HSE06-D3(BJ)": 3.02, "rev-vdW-DF2": 2.82, "RPBE": 2.5, "ωB97M-V on a cluster": 3.12}, {"member": "Si₀.₂₅Ge₀.₇₅, at the two atoms of one dimer (Si–Cl and Si–H)", "r²SCAN+rVV10": 3.01, "HSE06-D3(BJ)": 2.96, "rev-vdW-DF2": 2.7, "RPBE": 2.42, "ωB97M-V on a cluster": 3.09}, {"member": "Si₀.₅Ge₀.₅, at the two atoms of one dimer (Si–Cl and Si–H)", "note": "No saddle was found.", "r²SCAN+rVV10": 3.02, "HSE06-D3(BJ)": 2.96, "rev-vdW-DF2": 2.72, "RPBE": 2.42, "ωB97M-V": 3.15}, {"member": "Si₀.₇₅Ge₀.₂₅, at the two atoms of one dimer (Si–Cl and Si–H)", "note": "No saddle was found.", "r²SCAN+rVV10": 3.04, "CCSD(T) on a cluster": 3.01, "HSE06-D3(BJ)": 2.98, "rev-vdW-DF2": 2.77, "RPBE": 2.46, "ωB97M-V": 3.16}, {"member": "diamond, at the two atoms of one dimer (C–Cl and C–H)", "r²SCAN+rVV10": 3.23, "CCSD(T) on a cluster": 3.11, "HSE06-D3(BJ)": 3.33, "rev-vdW-DF2": 3.03, "RPBE": 2.41, "ωB97M-V on a cluster": 3.27}], "agreement": {"margin": 0.03, "all methods but RPBE and ωB97M-V on a cluster and CCSD(T) on a cluster": {"on_each_member's_sign": {"agree": 7, "disagree": 0}, "on_each_pair's_order": {"agree": 17, "disagree": 0, "too_close_to_tell": 4}}, "all methods": {"on_each_member's_sign": {"agree": 7, "disagree": 0}, "on_each_pair's_order": {"agree": 12, "disagree": 2, "too_close_to_tell": 7}}, "HSE06-D3(BJ) against r²SCAN+rVV10": {"on_each_member's_sign": {"agree": 7, "disagree": 0}, "on_each_pair's_order": {"agree": 17, "disagree": 0, "too_close_to_tell": 4}, "mean_difference": -0.00714, "mean_absolute_difference_as_percent_of_the_mean_size": 2.2, "mean_absolute_difference_in_changes_between_members_as_percent_of_their_mean_size": 13.8}, "rev-vdW-DF2 against r²SCAN+rVV10": {"on_each_member's_sign": {"agree": 7, "disagree": 0}, "on_each_pair's_order": {"agree": 17, "disagree": 0, "too_close_to_tell": 4}, "mean_difference": -0.299, "mean_absolute_difference_as_percent_of_the_mean_size": 9.7, "mean_absolute_difference_in_changes_between_members_as_percent_of_their_mean_size": 14.1}, "ωB97M-V against r²SCAN+rVV10": {"on_each_member's_sign": {"agree": 2, "disagree": 0}, "on_each_pair's_order": {"agree": 0, "disagree": 0, "too_close_to_tell": 1}, "mean_difference": 0.125, "mean_absolute_difference_as_percent_of_the_mean_size": 4.1, "mean_absolute_difference_in_changes_between_members_as_percent_of_their_mean_size": null}, "RPBE against r²SCAN+rVV10": {"on_each_member's_sign": {"agree": 7, "disagree": 0}, "on_each_pair's_order": {"agree": 13, "disagree": 2, "too_close_to_tell": 6}, "mean_difference": -0.667, "mean_absolute_difference_as_percent_of_the_mean_size": 21.7, "mean_absolute_difference_in_changes_between_members_as_percent_of_their_mean_size": 22.1}, "ωB97M-V on a cluster against r²SCAN+rVV10": {"on_each_member's_sign": {"agree": 4, "disagree": 0}, "on_each_pair's_order": {"agree": 5, "disagree": 0, "too_close_to_tell": 1}, "mean_difference": 0.0525, "mean_absolute_difference_as_percent_of_the_mean_size": 1.8, "mean_absolute_difference_in_changes_between_members_as_percent_of_their_mean_size": 3.8}, "CCSD(T) on a cluster against r²SCAN+rVV10": {"on_each_member's_sign": {"agree": 3, "disagree": 0}, "on_each_pair's_order": {"agree": 2, "disagree": 0, "too_close_to_tell": 1}, "mean_difference": -0.0767, "mean_absolute_difference_as_percent_of_the_mean_size": 2.5, "mean_absolute_difference_in_changes_between_members_as_percent_of_their_mean_size": 47.4}}}, {"quantity": "the reaction energy, in eV", "methods_and_checks": [{"for": ["3C-SiC, at the two atoms of one dimer (Si–Cl and Si–H)", "Si₀.₅Ge₀.₅, at the two atoms of one dimer (Si–Cl and Si–H)"], "about": "Plane-wave PAW DFT on slabs in the DFT code, with no zero-point terms. A learned potential proposed the structures, r²SCAN+rVV10 converged them, and any other method is a single point on those. This sort of step missed our check against measurements. Against 6 measured barriers to the desorption of H₂ from Si, Ge and diamond, and of HCl and HBr from Ge, with zero-point terms added and the lowest of our mechanisms for each, r²SCAN+rVV10 was off by 0.33 eV on average (15% of their mean size), and too high in 4. On the same structures the error was 0.34 eV (15%) in HSE06-D3(BJ), 0.43 eV (19%) in rev-vdW-DF2, 0.49 eV (21%) in RPBE. Of 8 differences over 0.3 eV between those cases, r²SCAN+rVV10 had the right sign in 8, and was off by 0.63 eV (39%) on average. Most of the references rest on desorption peaks with an assumed prefactor, and are uncertain by about 15%. The largest misses, on diamond, are each for one mechanism. RPBE has no dispersion term, so can put a state that dispersion binds, as it does a large adsorbed molecule, far too high. The methods' agreement is therefore also counted without it."}, {"for": ["Ge, at the two atoms of one dimer (Ge–Cl and Ge–H)", "Si, at the two atoms of one dimer (Si–Cl and Si–H)", "Si₀.₂₅Ge₀.₇₅, at the two atoms of one dimer (Si–Cl and Si–H)", "Si₀.₇₅Ge₀.₂₅, at the two atoms of one dimer (Si–Cl and Si–H)", "diamond, at the two atoms of one dimer (C–Cl and C–H)"], "about": "Plane-wave PAW DFT on slabs in the DFT code, with no zero-point terms. A learned potential proposed the structures, r²SCAN+rVV10 converged them, and any other method is a single point on those. This sort of step missed our check against measurements. Against 6 measured barriers to the desorption of H₂ from Si, Ge and diamond, and of HCl and HBr from Ge, with zero-point terms added and the lowest of our mechanisms for each, r²SCAN+rVV10 was off by 0.33 eV on average (15% of their mean size), and too high in 4. On the same structures the error was 0.34 eV (15%) in HSE06-D3(BJ), 0.43 eV (19%) in rev-vdW-DF2, 0.49 eV (21%) in RPBE. Of 8 differences over 0.3 eV between those cases, r²SCAN+rVV10 had the right sign in 8, and was off by 0.63 eV (39%) on average. Most of the references rest on desorption peaks with an assumed prefactor, and are uncertain by about 15%. The largest misses, on diamond, are each for one mechanism. RPBE has no dispersion term, so can put a state that dispersion binds, as it does a large adsorbed molecule, far too high. The methods' agreement is therefore also counted without it. A value “on a cluster” is a hybrid's on the slab, corrected to the named method on a cluster that is cut from it, and so isn't independent of that hybrid's."}], "members": [{"member": "3C-SiC, at the two atoms of one dimer (Si–Cl and Si–H)", "r²SCAN+rVV10": 3.99, "HSE06-D3(BJ)": 4.1, "rev-vdW-DF2": 3.63, "RPBE": 3.16}, {"member": "Ge, at the two atoms of one dimer (Ge–Cl and Ge–H)", "note": "Its own record lists a doubt.", "r²SCAN+rVV10": 2.12, "HSE06-D3(BJ)": 2.08, "rev-vdW-DF2": 1.72, "RPBE": 1.44, "ωB97M-V on a cluster": 2.16}, {"member": "Si, at the two atoms of one dimer (Si–Cl and Si–H)", "r²SCAN+rVV10": 3.07, "CCSD(T) on a cluster": 2.99, "HSE06-D3(BJ)": 3.02, "rev-vdW-DF2": 2.82, "RPBE": 2.5, "ωB97M-V on a cluster": 3.12}, {"member": "Si₀.₂₅Ge₀.₇₅, at the two atoms of one dimer (Si–Cl and Si–H)", "r²SCAN+rVV10": 3.01, "HSE06-D3(BJ)": 2.96, "rev-vdW-DF2": 2.7, "RPBE": 2.42, "ωB97M-V on a cluster": 3.09}, {"member": "Si₀.₅Ge₀.₅, at the two atoms of one dimer (Si–Cl and Si–H)", "r²SCAN+rVV10": 3.02, "HSE06-D3(BJ)": 2.96, "rev-vdW-DF2": 2.72, "RPBE": 2.42, "ωB97M-V": 3.15}, {"member": "Si₀.₇₅Ge₀.₂₅, at the two atoms of one dimer (Si–Cl and Si–H)", "r²SCAN+rVV10": 3.04, "CCSD(T) on a cluster": 3.01, "HSE06-D3(BJ)": 2.98, "rev-vdW-DF2": 2.77, "RPBE": 2.46, "ωB97M-V": 3.16}, {"member": "diamond, at the two atoms of one dimer (C–Cl and C–H)", "r²SCAN+rVV10": 3.23, "CCSD(T) on a cluster": 3.09, "HSE06-D3(BJ)": 3.33, "rev-vdW-DF2": 3.03, "RPBE": 2.41, "ωB97M-V on a cluster": 3.27}], "agreement": {"margin": 0.03, "all methods but RPBE and ωB97M-V on a cluster and CCSD(T) on a cluster": {"on_each_member's_sign": {"agree": 7, "disagree": 0}, "on_each_pair's_order": {"agree": 17, "disagree": 0, "too_close_to_tell": 4}}, "all methods": {"on_each_member's_sign": {"agree": 7, "disagree": 0}, "on_each_pair's_order": {"agree": 12, "disagree": 2, "too_close_to_tell": 7}}, "HSE06-D3(BJ) against r²SCAN+rVV10": {"on_each_member's_sign": {"agree": 7, "disagree": 0}, "on_each_pair's_order": {"agree": 17, "disagree": 0, "too_close_to_tell": 4}, "mean_difference": -0.00714, "mean_absolute_difference_as_percent_of_the_mean_size": 2.2, "mean_absolute_difference_in_changes_between_members_as_percent_of_their_mean_size": 13.8}, "rev-vdW-DF2 against r²SCAN+rVV10": {"on_each_member's_sign": {"agree": 7, "disagree": 0}, "on_each_pair's_order": {"agree": 17, "disagree": 0, "too_close_to_tell": 4}, "mean_difference": -0.299, "mean_absolute_difference_as_percent_of_the_mean_size": 9.7, "mean_absolute_difference_in_changes_between_members_as_percent_of_their_mean_size": 14.1}, "ωB97M-V against r²SCAN+rVV10": {"on_each_member's_sign": {"agree": 2, "disagree": 0}, "on_each_pair's_order": {"agree": 0, "disagree": 0, "too_close_to_tell": 1}, "mean_difference": 0.125, "mean_absolute_difference_as_percent_of_the_mean_size": 4.1, "mean_absolute_difference_in_changes_between_members_as_percent_of_their_mean_size": null}, "RPBE against r²SCAN+rVV10": {"on_each_member's_sign": {"agree": 7, "disagree": 0}, "on_each_pair's_order": {"agree": 13, "disagree": 2, "too_close_to_tell": 6}, "mean_difference": -0.667, "mean_absolute_difference_as_percent_of_the_mean_size": 21.7, "mean_absolute_difference_in_changes_between_members_as_percent_of_their_mean_size": 22.1}, "ωB97M-V on a cluster against r²SCAN+rVV10": {"on_each_member's_sign": {"agree": 4, "disagree": 0}, "on_each_pair's_order": {"agree": 5, "disagree": 0, "too_close_to_tell": 1}, "mean_difference": 0.0525, "mean_absolute_difference_as_percent_of_the_mean_size": 1.8, "mean_absolute_difference_in_changes_between_members_as_percent_of_their_mean_size": 3.8}, "CCSD(T) on a cluster against r²SCAN+rVV10": {"on_each_member's_sign": {"agree": 3, "disagree": 0}, "on_each_pair's_order": {"agree": 2, "disagree": 0, "too_close_to_tell": 1}, "mean_difference": -0.0833, "mean_absolute_difference_as_percent_of_the_mean_size": 2.7, "mean_absolute_difference_in_changes_between_members_as_percent_of_their_mean_size": 57.9}}}]}